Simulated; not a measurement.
{"formula": "Nb6Mo3Mn", "space_group": "P2_1/m", "property": "Bader charges", "method": {"name": "r²SCAN, with Bader's analysis of the density", "program": "our DFT code", "known_error": "In our tests on over 100 crystals, our DFT code's and VASP's mean charges of an element differed by 0.01 e in the median, and by about 0.3 e at most, in perchlorates, where our DFT code's match a calculation with all the electrons."}, "notes": ["Sites are numbered by element in the order of the structure's list, and are given only where an element's atoms differ by 0.05 e or more.", "A Bader charge is not an oxidation state: in a salt it's usually smaller, and in an alloy it also counts how the atoms share the space.", "Our own script averages the atoms' charges, and gives any maximum of the density on a bond between two like atoms of a non-metal or metalloid to those atoms.", "Electrons between the atoms, as in an electride, count as an atom's unless the density has a maximum there.", "The remaining notes are on the crystal's structure and ground state.", "r²SCAN can give a metal moments that are too large, or that the real one lacks, and can choose the wrong order."], "structure": {"cell": {"a": 7.916, "b": 4.545, "c": 9.691, "beta": 105.85}, "sites": [["Nb", "2e", 0.0471, 0.25, 0.3992], ["Nb", "2e", 0.2472, 0.25, 0.9958], ["Nb", "2e", 0.3527, 0.25, 0.2922], ["Nb", "2e", 0.4456, 0.25, 0.599], ["Nb", "2e", 0.656, 0.25, 0.2004], ["Nb", "2e", 0.8563, 0.25, 0.8026], ["Mo", "2e", 0.1539, 0.25, 0.702], ["Mo", "2e", 0.7485, 0.25, 0.5017], ["Mo", "2e", 0.9472, 0.25, 0.0989], ["Mn", "2e", 0.5493, 0.25, 0.9037]], "relaxed_in": "r²SCAN", "starting_structure": "a calculated one from the Alexandria database"}, "values": {"mean_charges_e": {"Nb": 0.38, "Mo": -0.63, "Mn": -0.38}, "charges_of_unlike_sites_e": {"Nb1": 0.54, "Nb2": 0.43, "Nb3": 0.04, "Nb4": 0.38, "Nb5": 0.44, "Nb6": 0.44, "Mo1": -0.61, "Mo2": -0.67, "Mo3": -0.61}, "mean_basin_volumes_Å3": {"Nb": 16.1, "Mo": 18.5, "Mn": 15.5}}, "ground_state": {"method": "r²SCAN", "program": "our DFT code", "energy_above_hull_meV_per_atom": 39, "magnetic_order": "antiferromagnetic"}, "run_times": {"this_property": ["Our DFT code, r²SCAN single point with Bader charges (40 atoms, 140 k-points, spin-polarised): 9.2 min on 16 vCPUs (Intel Xeon)."]}}